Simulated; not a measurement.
{"molecule": "AsH2(NiPr2)", "what": "The cross section and rate for the ionisation of (diisopropylamino)arsine by electrons, with its polarisability, in the gas", "formula": "C6H16AsN", "ligands": {"NiPr2": "diisopropylamido"}, "about": "Each species is calculated as one molecule in vacuum, in its lowest form found. Molecules are chosen to fill series, and some have never been made.", "series": ["The ions of MH2(NiPr2), in the gas", "The ions of As(NiPr2)X2, in the gas", "The ions of AsH2X, in the gas"], "method": {"structure": "The lowest form found of the neutral, a singlet, from starts that the learned potential OrbMol-v2 proposed. It was relaxed in ωB97X-D3(BJ), in PySCF.", "cross_section": "The binary-encounter-Bethe (BEB) model of Kim and Rudd (Phys. Rev. A 50, 3954), a formula with no fitted constant, on the binding and kinetic energies of Hartree–Fock orbitals from PySCF 2.15.1. Those are in def2-TZVP. The level with the largest share (96%) of the orbital that ωB97X-D3(BJ)'s ion lacks is moved to ωB97M-V's vertical ionisation energy, as is any that lies above that, and the others keep Hartree–Fock's energies, which are often too deep. The rates depend strongly on those levels, so they're rougher than the peak. It's the total over all the ions that a collision gives, but leaves out excitation followed by autoionisation. Orbitals of like energies are listed together. Atoms beyond Ne have that basis uncontracted, and SBKJC core potentials, after Huo and Kim (Chem. Phys. Lett. 319, 576). Ionisation from those cores is left out.", "on_G₀W₀'s_levels": "The same sum, on ωB97X-D3(BJ)'s orbitals in that basis, with their binding energies from PySCF's G₀W₀ (density-fitted, by analytic continuation), and with no level moved. Each estimates a band of the photoelectron spectrum, without spin–orbit coupling, though beyond about 20 eV a real band often breaks up into satellites. Levels that DFT puts deeper than 40 eV only keep DFT's energies, and are marked so. A level's make-up is Löwdin's, in the free atoms' orbitals.", "dipole_and_polarisability": "ωB97M-V without its VV10 term, in PySCF, with all electrons in x2c-TZVPPall and diffuse functions. The polarisability is the electronic part alone, from the dipole in small static fields."}, "checks_against_measurements": ["On 13 measured peak cross sections of main-group molecules (etchants, CO2 and halides of Si, Ga, Ge and Sn), BEB on Hartree–Fock's levels is off by a mean of 1.54 Å² (20.6%), and it misses the limits that were set beforehand (20% in values, 50% in their differences, and 85% of those with the right sign). Its mean signed error is -9.8%, and its largest is 3.71 Å². Its differences between related molecules are 38% off, and 10 of the 11 that are clearly not zero have the right sign. On those 13, BEB on G₀W₀'s levels is off by 22.7%, and misses the limits too. On 7 more (alcohols, oxides of nitrogen and C2H2), which are too few to judge, the two are off by 12.5% and 20.6%, or 16.1% and 19.5% with a rough value for SiMe4.", "The rates, and the cross sections away from the peak, aren't checked.", "On 240 measured photoelectron bands up to 20 eV, of 50 small closed-shell molecules with no metal (matched in order), G₀W₀ is off by a mean of 0.24 eV (1.6%) and at most 1.0 eV, which passes the limit of 3% that was set beforehand. On 58 measured first bands of closed shells, many with heavy atoms, G₀W₀ is off by a mean of 0.15 eV (1.3%) and at most 0.5 eV, which passes the limit of 3% that was set beforehand. Radicals' aren't checked.", "On 16 measured polarisabilities (of hydrides, halides, three metallocenes and OsO4), ωB97M-V is off by a mean of 0.31 Å³ (3.6%), which passes the limit of 6% that was set beforehand, as do its trends. It had no case like this one, so this counts as unchecked."], "vertical_ionisation_energy_eV": {"ωB97M-V": 7.88, "PBE0-D3(BJ)": 7.7, "r²SCAN-D4": 7.61, "B2GP-PLYP-D3(BJ)": 7.86, "CCSD(T)": 7.95}, "Hartree–Fock_orbitals_[binding_eV,kinetic_eV,electrons]": [[9.4, 43.6, 2, "moved to the ionisation energy"], [9.7, 20.3, 2], [12.3, 31.6, 2], [12.8, 32.6, 4], [13.1, 22.6, 2], [13.7, 31.1, 4], [14.3, 28.6, 4], [14.6, 26.5, 2], [15.1, 27.8, 2], [15.5, 26.8, 2], [16.1, 27.5, 4], [16.8, 27.8, 2], [17.9, 26.2, 2], [19.7, 31.0, 2], [22.0, 32.6, 2], [22.8, 23.4, 2], [25.3, 34.8, 4], [27.0, 37.5, 2], [28.8, 36.1, 2], [32.8, 43.0, 2], [305.5, 435.9, 12], [422.8, 601.9, 2]], "BEB_cross_section_Å²": {"8 eV": 0.0213, "10 eV": 0.459, "12 eV": 1.19, "15 eV": 3.1, "20 eV": 8.06, "30 eV": 15.4, "50 eV": 21.4, "70 eV": 22.6, "100 eV": 21.9, "200 eV": 17.2, "500 eV": 9.96, "1000 eV": 6.01}, "its_peak": {"eV": 72, "Å²": 22.6}, "BEB_rate_coefficient_for_Maxwellian_electrons_m³_per_s": {"kT = 2 eV": {"value": 7.1e-16, "with_the_methods'_highest_and_lowest_ionisation_energies": [6.9e-16, 7.9e-16]}, "kT = 3 eV": {"value": 4.9e-15, "with_the_methods'_highest_and_lowest_ionisation_energies": [4.9e-15, 5.2e-15]}, "kT = 5 eV": {"value": 3e-14, "with_the_methods'_highest_and_lowest_ionisation_energies": [3e-14, 3.1e-14]}, "kT = 10 eV": {"value": 1.6e-13, "with_the_methods'_highest_and_lowest_ionisation_energies": [1.5e-13, 1.6e-13]}}, "on_G₀W₀'s_levels": {"G₀W₀_levels_[binding_eV,kinetic_eV,electrons,make-up]": [[8.2, 45.7, 2, "67% N 2p"], [9.5, 21.0, 2, "61% As 4p"], [11.6, 31.8, 2, "40% C 2p, 36% H 1s"], [12.0, 33.4, 4, "61% C 2p, 32% H 1s"], [12.4, 23.8, 2, "41% H 1s, 30% C 2p"], [12.8, 30.8, 4, "48% C 2p, 34% H 1s"], [13.3, 29.8, 2, "43% C 2p, 34% H 1s"], [13.7, 27.8, 4, "58% C 2p, 36% H 1s"], [14.1, 28.4, 2, "68% C 2p, 28% H 1s"], [14.5, 27.8, 2, "52% C 2p, 30% H 1s"], [14.9, 27.8, 4, "60% C 2p, 24% H 1s"], [15.5, 28.7, 2, "61% C 2p, 21% H 1s"], [16.5, 27.1, 2, "58% C 2p, 21% H 1s"], [17.8, 32.3, 2, "35% C 2p, 31% H 1s"], [19.7, 35.5, 2, "29% C 2s, 27% H 1s"], [20.3, 21.9, 2, "35% As 4s, 25% H 1s"], [22.3, 35.6, 4, "48% C 2s, 33% H 1s"], [23.4, 37.1, 2, "37% C 2s, 21% H 1s"], [24.9, 37.0, 2, "61% C 2s, 21% H 1s"], [27.7, 43.1, 2, "37% N 2s, 31% C 2s"], [279.6, 435.5, 12, "99% C 1s", "DFT's"], [391.7, 601.4, 2, "100% N 1s", "DFT's"]], "BEB_cross_section_Å²": {"10 eV": 0.41, "12 eV": 1.18, "15 eV": 3.83, "20 eV": 9.61, "30 eV": 17.8, "50 eV": 24.1, "70 eV": 25.1, "100 eV": 24.1, "200 eV": 18.8, "500 eV": 10.8, "1000 eV": 6.51}, "its_peak": {"eV": 70, "Å²": 25.1}, "BEB_rate_coefficient_for_Maxwellian_electrons_m³_per_s": {"kT = 2 eV": 7.5e-16, "kT = 3 eV": 5.6e-15, "kT = 5 eV": 3.5e-14, "kT = 10 eV": 1.8e-13}, "agreement": "Its first level, at 8.18 eV, is 4% above ωB97M-V's vertical ionisation energy. Its peak is 11% above that on Hartree–Fock's levels, and its rate at kT = 3 eV is 14% above theirs."}, "in_ωB97M-V": {"dipole_moment_D": 0.95, "mean_polarisability_Å³": 17.1}, "atoms_in_ωB97X-D3(BJ)_Å": "As 0.000 0.000 0.000; H 1.106 -0.282 -1.008; H 0.785 1.165 0.620; C -1.278 -0.663 2.856; C -0.612 -1.801 2.071; C -1.652 -2.630 1.314; N 0.448 -1.352 1.155; C 1.841 -1.480 1.599; C 2.162 -0.694 2.876; C 2.250 -2.951 1.726; H -0.535 -0.055 3.391; H -1.841 0.001 2.178; H -1.993 -1.063 3.593; H -0.125 -2.466 2.801; H -1.171 -3.483 0.811; H -2.149 -2.017 0.545; H -2.429 -3.012 1.996; H 2.448 -1.050 0.786; H 3.240 -0.738 3.098; H 1.627 -1.108 3.746; H 1.879 0.365 2.768; H 3.327 -3.034 1.940; H 2.035 -3.490 0.791; H 1.713 -3.457 2.545", "run_times": ["ωB97X-D3(BJ) relaxations of a neutral species, with its vibrations, and its single points in four functionals and with spin–orbit coupling, and its ions at that structure, its Hartree–Fock orbitals and its dipole in small fields, in PySCF (24 atoms): 1,144 s on 8 vCPUs (AMD EPYC).", "ωB97X-D3(BJ) single points of a neutral and its cation, with the neutral's Hartree–Fock orbitals and G0W0 levels, in PySCF (24 atoms): 232 s on 8 vCPUs (AMD EPYC)."]}